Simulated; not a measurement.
{"material": "amorphous SiO₂/largely crystalline HfO₂ with an oxide layer of 75% Ta and 25% Gd", "family": "dipole layers between amorphous silica and largely crystalline hafnia", "design": {"dopant": "Gd", "codopant": "Ta", "share": 75}, "added_cations_1e14_per_cm2": {"Gd": 1.81, "Ta": 5.44}, "method": "Learned potentials made this structure. NEP89 quenched the two films, and PET-MAD relaxed them, and then, with every mass set to 25 u, melted the middle of the stack at 5000 K, held it at 3200 K for 4.5 ps, cooled it to 1400 K in 9 ps and then to 100 K, and relaxed it. r²SCAN in VASP at 420 eV (PAW, Γ point, dipole correction) then relaxed it for up to 12 steps, towards 0.12 eV/Å. Atoms tagged 0 stayed where the potentials put them, and those tagged 2 moved as one body. A threshold shift is the vacuum step of a blank, which is the same stack with a layer of HfO₂, less this stack's. The learned potential is poor for open 4f shells, so it melted Y in place of Gd, and only the DFT relaxation tells the two apart. There Gd is trivalent, with its 4f electrons held in the core, so their levels are left out of the gap. Our DFT code has no PAW file of Eu, Gd or Yb with 4f in the core, so VASP calculated these cells. The undoped ones are our DFT code's.", "check_against_measurements": "This method missed its check: for six elements, differences between mean shifts were 0.32 V off, where 0.25 was allowed and predicting no change gives 0.44. That supports a large change's direction, and not its size. The other quantities are unchecked. Measured with Gd alone, in other stacks: about −0.35 V from a cap of unknown dose, though +0.11 V without the gate's silicon overlayer (Caraveo-Frescas et al., Applied Physics Letters, 2012).", "limits": "There is no silicon channel, gate metal or fixed charge, and the layer was put at the interface by hand. The potentials have no explicit long-range electrostatics. PET-MAD's energies favour large dipoles more than r²SCAN's do, so it probably exaggerates differences between layers. The slab's free faces can set its gap. The melt's height is fixed by an assumed volume for each oxide, which the added thickness mostly repeats.", "note": "This is one small glass. Its step scatters from glass to glass by 0.6 to 1.2 V, depending on the layer, so only the mean of many is a prediction. A state's shares are of its weight inside VASP's PAW spheres, and another division would give other shares.", "zero_of_the_shifts": "The blank only adds HfO₂ to HfO₂, which should shift nothing, yet its vacuum step lies 0.26 ± 0.05 V from that of the stack with no layer, for an unknown cause. So the zero of these shifts is unsure by about that much, and those from the blank were mostly more negative than the measured ones. This layer's mean shift is negative from the blank and positive from the stack with no layer, so the calculation doesn't show which way it moves a threshold.", "threshold_shift_of_all_cells_V": {"mean": -0.2, "standard_error": 0.069, "cells": 125, "mean_from_the_stack_with_no_layer": 0.067}, "r2SCAN": {"vacuum_step_hafnia_less_silica_eV": -0.528, "slab_gap_eV": 3.569, "highest_filled_state_shares": {"O": 0.94, "Si": 0.0, "Hf": 0.06, "Ta": 0.0, "Gd": 0.0}, "lowest_empty_state_shares": {"O": 0.13, "Si": 0.0, "Hf": 0.05, "Ta": 0.81, "Gd": 0.0}, "threshold_shift_V": -0.824, "largest_force_left_eV_per_angstrom": 0.098, "dopants": {"Gd": {"effective_coordination_number": 5.39, "oxygen_bond_angstrom": 2.3, "share_of_its_oxygens_on_Si": 0.33, "share_of_its_oxygens_on_Hf": 0.67}, "Ta": {"effective_coordination_number": 4.63, "oxygen_bond_angstrom": 1.913, "share_of_its_oxygens_on_Si": 0.12, "share_of_its_oxygens_on_Hf": 0.71}}, "Si_O_Si_bridges": 44, "oxygens_on_one_Si": 8, "O_O_bonds": 0}, "structure_from_the_learned_potentials": {"cell_angstrom": [10.5, 10.5, 29.0], "elements": "O O O O Si O O Si O Si O Si O O O O O Si Si O O Si Si Si O Si O O O Si O O O Si Si O O O Si O Si O O Si O Si O O Si O O O O O Si O O O O O O Si O Si Si O O O Si O O Si O O Hf O O O O O Hf O Hf Hf O O O Hf Hf O Hf Hf O O Hf Hf O O O O O O O O O Hf O O Hf Hf O O O O O O O Hf O O O Hf Hf Hf O Hf Hf O O O Hf O O O Hf O O O Hf O Hf O Hf O Ta O O O Ta O O O Gd O Gd Ta Ta O O O Ta O O O O O O O O Ta", "tags": "11101010110011101010101001111111010100000111000000000001100111001111000111221212221211212222211111112212122121221211212111211122221221122111212211111111111111111111111111", "positions_angstrom": [[7.344, 6.542, 11.464], [7.641, 8.38, 9.453], [9.724, 2.043, 11.783], [5.884, 2.443, 5.354], [10.11, 0.864, 10.776], [0.564, 1.267, 5.269], [7.056, 2.933, 11.876], [8.22, 1.629, 8.154], [8.932, 6.195, 9.3], [6.097, 5.746, 10.774], [4.979, 0.571, 7.119], [3.121, 4.092, 7.536], [4.45, 2.64, 11.68], [0.535, 8.749, 9.678], [1.547, 8.131, 12.198], [8.508, 2.124, 5.114], [7.327, 9.399, 11.95], [9.2, 8.319, 5.731], [1.62, 7.914, 8.816], [8.0, 7.351, 5.125], [6.142, 0.181, 10.006], [5.835, 0.018, 8.372], [7.465, 9.732, 10.356], [1.862, 1.843, 8.631], [3.276, 1.653, 5.485], [4.498, 7.792, 8.872], [8.406, 2.43, 9.576], [3.301, 4.803, 8.991], [1.27, 4.147, 10.724], [2.19, 5.274, 10.083], [9.085, 4.588, 11.296], [1.328, 6.37, 9.235], [7.012, 6.582, 7.402], [8.83, 6.205, 10.921], [3.934, 6.487, 6.024], [3.076, 8.304, 9.442], [9.583, 1.3, 7.351], [5.411, 6.386, 5.329], [4.66, 1.943, 6.303], [0.157, 7.94, 5.082], [6.974, 6.236, 5.801], [8.857, 0.034, 10.16], [3.061, 1.858, 9.714], [7.893, 3.533, 10.64], [1.915, 0.639, 7.539], [9.534, 1.0, 5.747], [1.792, 3.168, 7.668], [2.84, 7.321, 5.164], [8.152, 7.243, 8.362], [7.395, 0.229, 7.966], [2.162, 9.77, 5.278], [4.149, 7.168, 7.465], [7.429, 4.682, 5.482], [3.195, 5.057, 6.249], [1.643, 8.293, 5.661], [5.351, 5.018, 11.993], [5.244, 6.794, 9.904], [9.048, 9.944, 5.48], [7.467, 2.858, 7.396], [9.729, 7.387, 11.557], [1.954, 2.069, 12.355], [5.598, 3.457, 12.42], [4.41, 3.12, 7.393], [1.981, 0.748, 5.894], [3.243, 1.65, 11.344], [0.594, 1.404, 9.613], [5.402, 8.995, 8.375], [0.206, 10.13, 11.78], [7.337, 3.072, 5.788], [9.196, 7.953, 7.334], [1.437, 8.235, 7.258], [0.32, 8.553, 11.258], [4.18, 8.917, 20.122], [0.435, 8.442, 20.318], [2.326, 0.473, 23.49], [0.574, 6.871, 23.914], [1.049, 5.358, 13.268], [2.33, 9.72, 21.906], [7.674, 8.487, 20.295], [5.827, 9.727, 21.903], [9.325, 0.474, 23.488], [5.827, 7.2, 22.103], [9.557, 9.855, 19.679], [5.826, 0.477, 23.487], [2.066, 3.333, 18.19], [1.049, 9.942, 15.258], [5.826, 1.95, 22.097], [5.36, 2.05, 15.449], [7.577, 8.314, 22.386], [7.577, 4.431, 23.86], [5.826, 5.726, 23.491], [0.578, 3.059, 22.388], [4.078, 4.43, 23.863], [5.841, 1.148, 18.705], [9.466, 4.312, 19.562], [9.934, 9.414, 16.364], [3.677, 0.834, 15.301], [4.338, 3.494, 16.463], [2.41, 7.543, 19.046], [10.196, 2.965, 14.4], [0.576, 4.429, 23.86], [9.327, 7.195, 22.094], [7.714, 3.136, 19.954], [7.58, 6.874, 23.913], [2.94, 0.532, 18.621], [7.577, 3.063, 22.386], [2.326, 7.192, 22.1], [0.513, 3.171, 20.298], [4.075, 8.312, 22.39], [7.754, 1.738, 18.313], [7.577, 9.681, 23.861], [0.575, 9.679, 23.857], [0.751, 0.514, 19.965], [2.326, 1.942, 22.099], [3.993, 2.93, 20.294], [3.729, 8.783, 16.684], [4.074, 6.872, 23.918], [2.211, 2.16, 19.743], [9.328, 1.945, 22.099], [9.15, 0.314, 17.719], [5.753, 6.578, 19.593], [7.474, 7.357, 18.719], [4.076, 3.063, 22.388], [2.495, 0.025, 16.651], [1.083, 9.26, 17.811], [2.156, 9.447, 19.78], [2.326, 5.723, 23.492], [5.826, 4.478, 21.905], [4.076, 1.622, 23.914], [4.078, 9.68, 23.863], [0.469, 3.439, 12.47], [7.575, 1.624, 23.912], [9.324, 9.723, 21.903], [0.172, 5.717, 18.647], [6.014, 10.029, 19.766], [9.327, 4.472, 21.902], [0.576, 1.62, 23.918], [9.411, 3.23, 17.745], [4.338, 7.356, 18.45], [0.036, 7.481, 16.135], [9.326, 5.725, 23.486], [7.926, 5.457, 18.925], [0.577, 8.308, 22.385], [2.329, 4.471, 21.907], [3.002, 4.534, 17.144], [3.716, 5.906, 14.345], [3.002, 8.239, 14.074], [1.375, 4.368, 15.982], [0.915, 7.17, 17.767], [6.987, 2.129, 16.522], [6.831, 4.562, 9.897], [6.24, 0.546, 14.192], [5.719, 4.406, 19.67], [2.962, 6.004, 11.349], [2.13, 10.147, 13.306], [7.017, 9.494, 13.813], [0.138, 3.04, 16.208], [5.556, 3.314, 13.993], [6.059, 8.742, 18.193], [3.903, 5.26, 18.637], [2.429, 6.533, 13.066], [1.056, 1.538, 16.598], [9.237, 8.279, 18.152], [3.491, 0.137, 11.764], [2.506, 6.473, 16.799], [5.826, 8.181, 14.424], [8.541, 9.426, 14.85], [5.266, 6.588, 16.716], [7.879, 0.435, 19.955], [4.311, 7.477, 15.374]]}, "structure_after_r2SCAN": {"cell_angstrom": [10.5, 10.5, 29.0], "elements": "O O O O Si O O Si O Si O Si O O O O O Si Si O O Si Si Si O Si O O O Si O O O Si Si O O O Si O Si O O Si O Si O O Si O O O O O Si O O O O O O Si O Si Si O O O Si O O Si O O Hf O O O O O Hf O Hf Hf O O O Hf Hf O Hf Hf O O Hf Hf O O O O O O O O O Hf O O Hf Hf O O O O O O O Hf O O O Hf Hf Hf O Hf Hf O O O Hf O O O Hf O O O Hf O Hf O Hf O Ta O O O Ta O O O Gd O Gd Ta Ta O O O Ta O O O O O O O O Ta", "tags": "11101010110011101010101001111111010100000111000000000001100111001111000111221212221211212222211111112212122121221211212111211122221221122111212211111111111111111111111111", "positions_angstrom": [[7.368, 6.54, 11.455], [7.645, 8.381, 9.443], [9.763, 2.047, 11.766], [5.884, 2.443, 5.354], [10.125, 0.851, 10.771], [0.564, 1.267, 5.269], [7.113, 2.924, 11.855], [8.22, 1.629, 8.154], [8.947, 6.198, 9.287], [6.113, 5.739, 10.782], [4.979, 0.571, 7.119], [3.121, 4.092, 7.536], [4.511, 2.663, 11.594], [0.537, 8.742, 9.676], [1.578, 8.11, 12.178], [8.508, 2.124, 5.114], [7.401, 9.36, 11.941], [9.2, 8.319, 5.731], [1.621, 7.908, 8.815], [8.0, 7.351, 5.125], [6.154, 0.178, 10.004], [5.835, 0.018, 8.372], [7.48, 9.728, 10.362], [1.862, 1.843, 8.631], [3.276, 1.653, 5.485], [4.505, 7.785, 8.879], [8.438, 2.441, 9.558], [3.316, 4.81, 8.977], [1.29, 4.104, 10.676], [2.198, 5.259, 10.07], [9.118, 4.587, 11.264], [1.334, 6.362, 9.229], [7.012, 6.582, 7.402], [8.852, 6.199, 10.91], [3.934, 6.487, 6.024], [3.078, 8.296, 9.439], [9.583, 1.3, 7.351], [5.411, 6.386, 5.329], [4.66, 1.943, 6.303], [0.157, 7.94, 5.082], [6.974, 6.236, 5.801], [8.866, 0.045, 10.143], [3.093, 1.85, 9.669], [7.93, 3.542, 10.619], [1.915, 0.639, 7.539], [9.534, 1.0, 5.747], [1.792, 3.168, 7.668], [2.84, 7.321, 5.164], [8.152, 7.243, 8.362], [7.395, 0.229, 7.966], [2.162, 9.77, 5.278], [4.149, 7.168, 7.465], [7.429, 4.682, 5.482], [3.195, 5.057, 6.249], [1.643, 8.293, 5.661], [5.41, 4.999, 12.021], [5.255, 6.787, 9.909], [9.048, 9.944, 5.48], [7.467, 2.858, 7.396], [9.754, 7.373, 11.551], [2.035, 2.05, 12.298], [5.654, 3.422, 12.404], [4.41, 3.12, 7.393], [1.981, 0.748, 5.894], [3.322, 1.646, 11.289], [0.613, 1.385, 9.61], [5.395, 8.995, 8.375], [0.225, 10.12, 11.772], [7.337, 3.072, 5.788], [9.196, 7.953, 7.334], [1.437, 8.235, 7.258], [0.339, 8.542, 11.261], [4.503, 8.811, 19.967], [0.746, 8.275, 20.139], [2.642, 0.321, 23.346], [0.89, 6.72, 23.77], [1.026, 5.318, 13.194], [2.646, 9.568, 21.762], [7.992, 8.338, 20.159], [6.143, 9.575, 21.758], [9.642, 0.322, 23.344], [6.143, 7.048, 21.959], [9.887, 9.741, 19.566], [6.142, 0.325, 23.342], [2.31, 3.3, 18.119], [1.207, 9.918, 15.227], [6.142, 1.798, 21.952], [5.596, 1.934, 15.439], [7.894, 8.162, 22.242], [7.893, 4.28, 23.715], [6.142, 5.574, 23.347], [0.894, 2.908, 22.244], [4.394, 4.279, 23.718], [6.16, 0.989, 18.591], [9.744, 4.164, 19.515], [10.153, 9.211, 16.248], [3.924, 0.72, 15.255], [4.606, 3.369, 16.477], [2.719, 7.459, 18.966], [10.409, 2.907, 14.374], [0.893, 4.278, 23.715], [9.643, 7.043, 21.949], [8.029, 2.976, 19.87], [7.896, 6.722, 23.769], [3.216, 0.461, 18.522], [7.894, 2.912, 22.241], [2.643, 7.04, 21.956], [0.803, 3.033, 20.182], [4.392, 8.16, 22.246], [8.069, 1.602, 18.2], [7.893, 9.53, 23.717], [0.891, 9.527, 23.712], [1.045, 0.389, 19.893], [2.643, 1.791, 21.954], [4.291, 2.802, 20.163], [3.958, 8.728, 16.663], [4.391, 6.72, 23.774], [2.506, 2.08, 19.623], [9.644, 1.794, 21.954], [9.41, 0.142, 17.571], [6.074, 6.446, 19.446], [7.766, 7.197, 18.605], [4.392, 2.911, 22.244], [2.714, -0.056, 16.589], [1.328, 9.227, 17.767], [2.479, 9.363, 19.664], [2.642, 5.571, 23.347], [6.142, 4.326, 21.76], [4.392, 1.471, 23.77], [4.394, 9.529, 23.719], [0.543, 3.394, 12.448], [7.892, 1.472, 23.767], [9.64, 9.571, 21.759], [0.465, 5.575, 18.627], [6.352, 9.874, 19.639], [9.644, 4.32, 21.758], [0.893, 1.469, 23.773], [9.703, 3.075, 17.711], [4.63, 7.25, 18.343], [0.448, 7.355, 16.093], [9.642, 5.574, 23.341], [8.242, 5.308, 18.788], [0.894, 8.157, 22.241], [2.645, 4.32, 21.763], [3.268, 4.488, 17.062], [3.735, 5.78, 14.279], [3.075, 8.155, 14.046], [1.624, 4.376, 15.906], [1.103, 7.139, 17.861], [7.24, 2.134, 16.486], [6.848, 4.566, 9.89], [6.536, 0.414, 14.318], [6.024, 4.241, 19.5], [2.988, 5.972, 11.328], [2.261, 10.099, 13.25], [7.154, 9.314, 13.822], [0.422, 3.006, 16.166], [5.619, 3.172, 13.962], [6.401, 8.601, 18.06], [4.162, 5.19, 18.574], [2.441, 6.474, 13.056], [1.434, 1.549, 16.477], [9.595, 8.076, 18.063], [3.618, 0.135, 11.684], [2.851, 6.452, 16.755], [5.848, 8.076, 14.316], [8.698, 9.052, 14.841], [5.511, 6.491, 16.585], [8.205, 0.289, 19.826], [4.36, 7.339, 15.36]]}, "run_times": ["melt and quench of 2 cells with the learned potential PET-MAD, 64 runs (170 atoms): 2,797 to 6,468 s each on 4 vCPUs (AMD EPYC, Intel Xeon).", "r²SCAN relaxation in VASP, 127 runs (170 atoms): 1,144 to 11,300 s each on 16 vCPUs (AMD EPYC, Intel Xeon).", "HSE06 single point in VASP, 4 runs (170 atoms): 1,618 to 2,633 s each on 16 vCPUs (AMD EPYC)."]}